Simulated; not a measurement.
{"formula": "MgSb", "space_group": "Pbca", "property": "electronic permittivity and Born charges", "method": {"name": "HSE06 perturbation theory, with the ions held, on the structure from r²SCAN+rVV10", "program": "dft", "known_error": "In our tests of HSE06 on 19 crystals without moments, the electronic permittivity was typically 2% from the measured one, and at worst 35% too low."}, "notes": ["The indices and the reflectance, at normal incidence, hold well below the gap and above the vibrations, and the polarisability is by Clausius and Mossotti's relation. A single permittivity is a mean over directions, and the single index and the reflectance follow from the mean electronic permittivity. The principal indices are listed lowest first, and the birefringence is their spread.", "Tensors have x along a and y in the plane of a and b, and a Born tensor is that of the atom at its site's listed position, with a row for each direction of the field.", "The structure's stability wasn't tested in HSE06.", "The values leave out spin–orbit coupling.", "The remaining notes are on the crystal's structure and ground state.", "Without spin–orbit coupling, a narrow gap in r²SCAN+rVV10 of a compound of Sb, Te, Hg or Tl can be too wide as well as too narrow."], "caution": "Some of these results are doubtful; see the notes after them.", "values": {"electronic_permittivity": 12.3, "refractive_index": 3.51, "principal_refractive_indices": [3.32, 3.505, 3.695], "birefringence": 0.375, "reflectance_below_the_gap": 0.31, "electronic_polarisability_Å3_per_formula_unit": 10.7, "electronic_permittivity_tensor": [[13.7, 0, 0], [0, 11.0, 0], [0, 0, 12.3]], "born_charges_e": [{"site": "Mg", "mean": 2.15, "tensor": [[2.28, 0.25, -0.17], [-0.1, 2.14, -0.08], [0.16, -0.33, 2.03]]}, {"site": "Sb", "mean": -2.15, "tensor": [[-2.28, 0.35, -0.68], [0.32, -2.14, -0.2], [-0.72, -0.44, -2.03]]}]}, "structure": {"cell": {"a": 6.295, "b": 8.444, "c": 8.501}, "sites": [["Mg", "8c", 0.0302, 0.1227, 0.1439], ["Sb", "8c", 0.1534, 0.5742, 0.9016]], "relaxed_in": "r²SCAN+rVV10", "starting_structure": "a guess, made by putting other elements into another crystal's structure, and relaxing or resizing it with learned potentials"}, "ground_state": {"method": "r²SCAN+rVV10", "program": "dft", "energy_above_hull_meV_per_atom": 44, "magnetic_order": "none"}, "notes_on_the_results": {"notes": ["Those differ slightly, which adds to the error of any difference between the runs, and can by itself fail a check.", "The field's first k-mesh was too coarse, so HSE06's response is from a finer one.", "Where the gap without exact exchange is narrow or closed, as it is here, HSE06's electronic permittivity can be far off."]}, "run_times": {"this_property": ["HSE06 single point (16 atoms, 16 k-points): 32 s on 16 vCPUs (Intel Xeon).", "HSE06 DFPT permittivity and Born charges with their ground state (16 atoms, 16 k-points): 16 min on 32 vCPUs (Intel Xeon).", "r²SCAN DFPT permittivity and Born charges with their ground state (16 atoms, 16 k-points): 2.4 min on 16 vCPUs (Intel Xeon).", "r²SCAN DFPT permittivity and Born charges with their ground state (16 atoms, 54 k-points, 250-point k-mesh for the density and further k-points of its own for the field's response): 4.5 min on 16 vCPUs (Intel Xeon).", "HSE06 DFPT permittivity and Born charges with their ground state (16 atoms, 64 k-points, further k-points of its own for the field's response): 6.2 min on 32 vCPUs (Intel Xeon).", "Together these used 14 vCPU-hours."]}}